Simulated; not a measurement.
{"formula": "K2SrSnSe4", "space_group": "I-42m", "property": "effective masses", "method": {"name": "r²SCAN+rVV10 without spin–orbit coupling or phonons, as the bare bands' conductivity masses, averaged over each edge's carriers at 300 K", "program": "The DFT code and BoltzTraP2 26.3.1", "known_error": "In our tests against HSE06 with spin–orbit coupling, r²SCAN's mean masses were 8% off for the electrons of 12 semiconductors and 13% off for the holes of nine, which were mostly too light."}, "notes": ["A carrier's mass is the harmonic mean over directions.", "The distance to the next band is the least at one k-point, among the states within 0.1 eV of the edge.", "Spin–orbit coupling on its heavy atoms can change the masses markedly.", "Coordinates of k are in the reciprocal axes of the conventional cell.", "The remaining notes are on the crystal's structure and ground state.", "The gap in r²SCAN+rVV10 is typically 20 to 30% too narrow, by our tests."], "structure": {"cell": {"a": 7.902, "c": 7.534}, "sites": [["K", "4c", 0, 0.5, 0], ["Sr", "2a", 0, 0, 0], ["Sn", "2b", 0, 0, 0.5], ["Se", "8i", 0.1845, 0.1845, 0.2992]], "relaxed_in": "r²SCAN+rVV10", "starting_structure": "a calculated one, made by putting other elements into a structure from the Materials Project or the Crystallography Open Database and relaxing it with the learned potential PET-OMat"}, "values": {"electron_mass_mₑ": 0.38, "electron_masses_by_direction_mₑ": {"in the ab plane": 0.4, "along c": 0.35}, "electron_density_of_states_mass_mₑ": 0.35, "effective_density_of_conduction_states_at_300_K_per_cm3": 5.3e+18, "conduction_bottom_at": "Γ", "distance_to_the_next_conduction_band_eV": 1.64, "hole_mass_mₑ": 1.3, "hole_masses_by_direction_mₑ": {"in the ab plane": 0.97, "along c": 4.8}, "hole_density_of_states_mass_mₑ": 1.7, "effective_density_of_valence_states_at_300_K_per_cm3": 5.4e+19, "valence_top_at": "zone-boundary point k = (1, 0, 0)", "distance_to_the_next_valence_band_eV": 0.08}, "ground_state": {"method": "r²SCAN+rVV10", "program": "dft", "energy_above_hull_meV_per_atom": 19, "magnetic_order": "none"}, "run_times": {"this_property": ["r²SCAN+rVV10 single point with band energies, 2 runs (8 atoms, 45 k-points): 22 s (bands at 31 k-points) and 26 s (bands at 30 k-points) on 4 vCPUs (Intel Xeon).", "r²SCAN+rVV10 single point with band energies, 4 runs (8 atoms, 45 k-points): from 20 s (bands at 157 k-points) to 27 s (bands at 320 k-points) on 16 vCPUs (Intel Xeon), summing to 96 s.", "BoltzTraP2, band interpolation and Boltzmann transport (8 atoms, 5 bands, 389 irreducible k-points): 9 s on 4 vCPUs (AMD EPYC).", "Together these used 29 vCPU-minutes."]}}